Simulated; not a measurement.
{"formula": "HfNi2Sn2", "space_group": "P4/nmm", "property": "optical response and colour of a metal", "method": {"name": "r²SCAN", "program": "dft", "known_error": "In our tests on 21 metals, its reflectance near 633 nm missed the measured one by 4 percentage points in the median, but by 19 to 28 in copper, TiN and AuAl₂, and in an earlier test by 38 in VN."}, "notes": ["The spectrum is that of independent particles, without local fields or spin–orbit coupling. The free electrons' damping isn't calculated, but taken as 0.1 eV. The transitions between bands are smeared by 0.1 eV, and their lifetimes, which would smooth peaks and dips, are left out.", "A reflectance is a flat surface's at normal incidence, and the colour is that of its mirror reflection in daylight. They and ε are means over polarisations. The film is free-standing and has that mean ε, and the sunlight is AM1.5G. The sphere is far smaller than the wavelength, and a value for a range is a mean over photon energy.", "The lowest plasmon is taken as the first energy at which ε₁ rises through zero with an ε₂ under 2, or under 5 if that zero is sharp. The strongest peak of energy loss can lie far higher. Over 8 eV ε₁ often grazes zero, so the plasmon can be many eV wide, and another zero could have counted. Its energy hasn't been tested against measurement."], "values": {"unscreened_plasma_energy_of_free_electrons_eV": 3.71, "least_unscreened_plasma_energy_over_polarisations_eV": 3.51, "polarisation_of_plasmon_and_onset": "none, as they are those of the mean ε", "lowest_plasmon_eV": 14.45, "interband_onset_eV": null, "reflectance_percent": {"450 nm": 49, "550 nm": 55, "633 nm": 54, "650 nm": 55}, "permittivity_at_633_nm": {"ε1": 2.2, "ε2": 23}, "interband_ε2": {"0.5 eV": 38, "0.75 eV": 34, "1 eV": 32, "1.25 eV": 25, "1.5 eV": 25, "2 eV": 23, "3 eV": 14, "5 eV": 9.9}, "colour_CIELAB": {"L*": 79, "a*": -2, "b*": 5, "C*": 5}, "sunlight_absorbed_by_an_opaque_piece_percent": 45, "daylight_through_a_10_nm_film_percent": 22, "width_of_hyperbolic_range_eV": 0.0, "absorption_of_a_small_sphere_in_water_um2_per_um3": {"400 to 700 nm": 15, "700 to 1350 nm": 4.9}, "mean_interband_ε2_from_800_to_2500_nm": 30}, "structure": {"origin_choice": 2, "cell": {"a": 4.135, "c": 10.532}, "sites": [["Hf", "2c", 0.25, 0.25, 0.2018], ["Ni", "2a", 0.75, 0.25, 0], ["Ni", "2c", 0.25, 0.25, 0.6393], ["Sn", "2b", 0.75, 0.25, 0.5], ["Sn", "2c", 0.25, 0.25, 0.8664]], "relaxed_in": "r²SCAN", "starting_structure": "a guess, made by putting other elements into a known structure and scaling its cell"}, "ground_state": {"method": "r²SCAN", "program": "dft", "energy_above_hull_meV_per_atom": 355, "magnetic_order": "none"}, "notes_on_the_results": {"notes": ["The free electrons' plasma energy is 3.71 eV (3.8 across c and 3.5 along c). The mean ε₁ first rises through zero at 0.71 eV, but with an ε₂ of 37 that is too damped to count as a plasmon. The lowest zero that is sharp, or has little loss, is the plasmon at 14.45 eV.", "Up to 8 eV, the mean ε₂ of the transitions between bands has a local peak of 15 at 4.2 eV. It is already over 1 at 0.3 eV, the lowest energy that is looked at, so no onset is given. A clear window, in which it stays under 1 just above the plasmon, is looked for only where the plasmon lies under 5 eV.", "At 633 nm, depending on the polarisation, it reflects 55% across c and 53% along c, a contrast of 2 points.", "The absorption of a small sphere of it in water has no strong, clear peak between 0.5 and 5 eV, but rises to 54 μm² per μm³ by 5 eV. The sphere's plasmon needs ε₁ near −3.5 and a small ε₂.", "From 2.91 eV to 3.38 eV, ε₁ is negative for one polarisation and positive for another, and that is the widest of several such stretches. But to count as hyperbolic it has to be larger in size than ε₂ in both, and no such range is 0.05 eV wide. Within that stretch it comes nearest at 3.16 eV, where ε is −2.5 + 14i across c and 2.8 + 8.3i along c."]}, "run_times": {"this_property": ["r²SCAN single point with independent-particle optics (10 atoms, 324 k-points, 162-point k-mesh for the optics, 175 bands, k·p interpolation between the k-points): 1.9 min on 4 vCPUs (AMD EPYC)."]}}